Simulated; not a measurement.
{"material": "amorphous Hf₅₃Zr₃₄Ti₁₃ oxide", "nominal_atomic_percent": {"Hf": 17.67, "O": 66.67, "Ti": 4.33, "Zr": 11.33}, "how_its_cells_were_made": "The learned potential PET-MAD-S 1.6 cooled 6 melts of about 100 atoms (starting temperature 4200 to 4500 K) at 92 to 290 K/ps, with its pressure corrected to DFT's, to 45% of their starting temperature, and then to 300 K in a few ps. VASP, in r²SCAN+rVV10 without spin, then relaxed each glass's atoms and volume at 0 K. Springs kept the hot anions from pairing. So fast a quench leaves more disorder than a real glass has, and the composition may really crystallise or unmix.", "cell": "Number 1 of 6. One cell's values scatter about the glass's.", "atoms_in_the_cell": {"Hf": 18, "O": 66, "Ti": 4, "Zr": 11}, "structure": {"method": "A learned potential's quench, last relaxed in r²SCAN+rVV10 by our DFT code.", "cubic_cell_side_angstrom": 10.811, "positions_angstrom": {"Hf": [[7.09, 2.0, 8.14], [9.46, 9.7, 0.43], [1.67, 0.89, 4.02], [8.97, 1.41, 5.36], [1.68, 8.07, 9.18], [1.84, 9.18, 1.39], [6.88, 9.0, 8.61], [0.88, 7.86, 4.2], [10.11, 2.61, 2.7], [8.64, 4.65, 7.36], [3.4, 6.67, 6.07], [7.69, 2.11, 0.46], [5.48, 10.78, 6.15], [7.93, 7.67, 2.49], [9.38, 5.26, 4.28], [1.08, 5.49, 1.37], [9.63, 6.7, 9.79], [4.87, 7.99, 0.38]], "O": [[3.68, 10.65, 7.0], [8.11, 8.23, 6.98], [3.55, 4.58, 5.45], [5.28, 4.0, 3.18], [2.7, 4.68, 2.1], [9.57, 0.24, 6.83], [1.69, 3.7, 10.52], [1.57, 6.21, 5.19], [8.48, 2.92, 9.38], [8.62, 9.67, 2.33], [1.43, 9.74, 3.34], [1.44, 3.06, 4.72], [5.17, 6.0, 7.08], [3.05, 1.29, 9.65], [8.98, 3.26, 4.27], [0.38, 10.69, 1.02], [10.24, 4.86, 6.04], [0.43, 1.41, 9.61], [8.27, 0.35, 10.67], [10.21, 5.24, 0.22], [6.13, 9.07, 1.93], [3.03, 0.17, 1.18], [5.91, 1.11, 1.47], [4.26, 6.07, 10.45], [8.44, 2.72, 6.77], [8.84, 9.01, 9.29], [8.73, 7.66, 0.66], [6.05, 1.87, 9.86], [1.73, 6.31, 10.28], [7.97, 5.96, 8.88], [1.21, 7.32, 2.21], [1.21, 9.9, 8.19], [2.9, 2.73, 7.17], [2.87, 8.49, 5.07], [10.23, 5.03, 8.55], [7.87, 5.56, 2.9], [3.69, 8.32, 2.17], [5.55, 2.0, 6.7], [9.78, 2.66, 0.74], [6.59, 4.04, 7.93], [10.4, 1.05, 4.0], [4.86, 6.98, 4.66], [1.3, 2.17, 2.31], [2.56, 5.31, 7.81], [1.54, 0.44, 5.96], [6.7, 4.24, 0.46], [8.18, 1.65, 2.41], [5.5, 9.74, 10.08], [6.94, 8.2, 4.19], [0.38, 8.82, 5.87], [5.12, 10.13, 4.19], [0.34, 8.49, 10.74], [7.26, 0.51, 4.87], [3.51, 1.63, 3.85], [9.72, 7.27, 3.77], [5.66, 8.81, 6.89], [2.87, 7.98, 7.55], [4.43, 4.01, 9.15], [3.06, 8.72, 10.54], [6.19, 7.42, 9.7], [0.44, 2.87, 7.65], [5.91, 6.71, 1.79], [10.77, 7.49, 8.3], [6.85, 0.05, 7.76], [10.68, 4.63, 2.81], [7.84, 5.63, 5.76]], "Ti": [[2.28, 9.54, 6.51], [4.96, 8.46, 3.48], [6.3, 4.97, 2.14], [2.87, 4.95, 9.62]], "Zr": [[3.29, 3.57, 3.64], [1.6, 1.45, 0.43], [6.94, 0.03, 2.86], [6.06, 5.32, 9.56], [6.58, 7.19, 5.93], [9.89, 9.18, 7.36], [4.59, 3.8, 7.1], [1.36, 4.17, 6.35], [4.69, 0.61, 10.71], [10.47, 3.41, 9.7], [1.73, 1.27, 7.96]]}}, "density": {"method": "The volume that VASP's r²SCAN+rVV10 gave after the learned potential's quench.", "known_error": "It was 4% from the measured density (root mean square) in 45 oxide glasses and dense films.", "g_per_cm3": 7.18}, "thermal_conductivity": {"method": "Calculated by the harmonic theory of Allen and Feldman, in r²SCAN+rVV10 without spin, by our plane-wave PAW DFT code. That relaxed the cell's atoms again at its volume, to 0.003 eV/Å, and found its force constants by perturbation theory, at 500 eV and Γ. They were interpolated to 4×4×4 wavevectors, with the long-ranged forces of the Born charges. A mode's diffusivity sums its couplings to the others by the heat flux, and we gave that sum's delta function a Gaussian's standard deviation of 1.2 meV, which is four spacings of the lower half of the modes. The modes have Bose–Einstein statistics, and the structure is frozen at every temperature. Anharmonicity, the long free paths of sound waves, any electrons' heat and a film's interfaces are left out.", "known_error": "It usually reads low, and it failed its check on films. For about 55 bulk oxide glasses at room temperature, it gave a median 0.8 of the measured value, and 0.65 to 1.1 for eight in ten. About a quarter of those were measured as diffusivities, which we multiplied by our own heat capacities. For 19 oxide and nitride films the median was 0.8 too, but that range was 0.5 to 1.6, and it predicted the changes between one laboratory's films no better than assuming none. In–Zn and In–Ga–Zn oxides read 0.45 to 0.75, and no oxide of Hf or Zr could be checked. Other temperatures are nearly unchecked, and the cold values can be much lower still, as Si₃N₄'s was at 100 K.", "at_300_k_w_per_m_k": 0.835, "along_x_y_and_z_at_300_k_w_per_m_k": [0.818, 0.827, 0.86], "by_temperature_w_per_m_k": {"100 K": 0.39, "150 K": 0.553, "200 K": 0.678, "250 K": 0.769, "300 K": 0.835, "400 K": 0.918, "500 K": 0.965, "600 K": 0.993}}, "dielectric_response": {"method": "Perturbation theory in r²SCAN+rVV10 by our DFT code, on a shifted 2×2×2 mesh, with the ions' part from the harmonic modes at Γ. One soft mode can dominate that part in a cell.", "known_error": "These weren't themselves checked against measurements. In 356 oxide cells both constants were a median 2% above those of a method in VASP, whose static constant erred by about 25% against measured oxides. That one was 1.6 to 1.8 times too high for five of nine films with much La or Zr, and only 0.4 to 0.6 of the four highest measured constants, those of Nb₂O₅, SrTa₂O₆, LaLuO₃ and a bismuth borate.", "electronic_dielectric_constant": 4.42, "static_dielectric_constant": 18.9, "mean_born_charges_e": {"Hf": 5.12, "O": -2.52, "Ti": 4.52, "Zr": 5.1}}, "notes_on_the_results": {"remarks": ["1 of the 6 melts showed Bragg peaks at first, and ended amorphous only when cooled again, faster."]}, "run_times": ["r²SCAN+rVV10 relaxation, perturbation theory with a field and Allen–Feldman sums in our DFT code (99 atoms): 715 s on 16 vCPUs (AMD EPYC)."]}